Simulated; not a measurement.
{"material": "amorphous SiO₂/largely crystalline HfO₂ with an oxide layer of 50% Mg and 50% Th", "family": "dipole layers between amorphous silica and largely crystalline hafnia", "design": {"dopant": "Th", "codopant": "Mg", "share": 50}, "added_cations_1e14_per_cm2": {"Mg": 3.63, "Th": 3.63}, "method": "Learned potentials made this structure. NEP89 quenched the two films, and PET-MAD relaxed them, and then, with every mass set to 25 u, melted the middle of the stack at 5000 K, held it at 3200 K for 4.5 ps, cooled it to 1400 K in 9 ps and then to 100 K, and relaxed it. r²SCAN at 500 eV (PAW, Γ point, dipole correction) then relaxed it for up to 12 steps, towards 0.12 eV/Å. Atoms tagged 0 stayed where the potentials put them, and those tagged 2 moved as one body. The undoped stacks' and crystalline oxides' values were calculated beforehand in the DFT code, with the same PAW files. A threshold shift is the vacuum step of a blank, which is the same stack with a layer of HfO₂, less this stack's.", "check_against_measurements": "This method missed its check: for six elements, differences between mean shifts were 0.32 V off, where 0.25 was allowed and predicting no change gives 0.44. That supports a large change's direction, and not its size. The other quantities are unchecked. No measured shift was compared for Th.", "limits": "There is no silicon channel, gate metal or fixed charge, and the layer was put at the interface by hand. The potentials have no explicit long-range electrostatics. PET-MAD's energies favour large dipoles more than r²SCAN's do, so it probably exaggerates differences between layers. The slab's free faces can set its gap. The melt's height is fixed by an assumed volume for each oxide, which the added thickness mostly repeats.", "note": "This is one small glass. Its step scatters from glass to glass by 0.6 to 1.2 V, depending on the layer, so only the mean of many is a prediction. A state's shares are as the DFT code divides it among the atoms, and another division would give other shares.", "zero_of_the_shifts": "The blank only adds HfO₂ to HfO₂, which should shift nothing, yet its vacuum step lies 0.26 ± 0.05 V from that of the stack with no layer, for an unknown cause. So the zero of these shifts is unsure by about that much, and those from the blank were mostly more negative than the measured ones.", "threshold_shift_of_all_cells_V": {"mean": -0.279, "standard_error": 0.066, "cells": 128, "mean_from_the_stack_with_no_layer": -0.014}, "r2SCAN": {"vacuum_step_hafnia_less_silica_eV": -2.16, "slab_gap_eV": 3.726, "highest_filled_state_shares": {"O": 0.94, "Si": 0.04, "Hf": 0.0, "Th": 0.0, "Mg": 0.01}, "lowest_empty_state_shares": {"O": 0.39, "Si": 0.0, "Hf": 0.61, "Th": 0.0, "Mg": 0.0}, "threshold_shift_V": 1.153, "largest_force_left_eV_per_angstrom": 0.107, "dopants": {"Mg": {"effective_coordination_number": 4.81, "oxygen_bond_angstrom": 2.046, "share_of_its_oxygens_on_Si": 0.26, "share_of_its_oxygens_on_Hf": 0.79}, "Th": {"effective_coordination_number": 5.9, "oxygen_bond_angstrom": 2.349, "share_of_its_oxygens_on_Si": 0.43, "share_of_its_oxygens_on_Hf": 0.61}}, "Si_O_Si_bridges": 41, "oxygens_on_one_Si": 14, "O_O_bonds": 0}, "structure_from_the_learned_potentials": {"cell_angstrom": [10.5, 10.5, 29.0], "elements": "O Si O Si O O O O O O Si O Si O O O O Si O Si O O O Si O O Si O O O O Si Si Si O O Si O Si O O O O O O O Si Si Si O Si O Si Si O Si O O O O Si O Si Si O O O O O O Si O O Hf O O Hf Hf Hf Hf O Hf O O Hf O Hf Hf Hf Hf O Hf O O O Hf O O Hf Hf O O O O O O O O O O O Hf Hf O O O O O Hf O Hf Hf O Hf Hf O O O Hf O O O O O O O Hf O O O O O O O Th O O Th O O O O O Mg O Mg Th Th Mg O O Mg O O", "tags": "01110011101001001010010001100110000011100011000111010000011110111111101121121222211212222111122112211222212212121121222121121112222112111112121111111111111111111111", "positions_angstrom": [[3.092, 1.121, 7.665], [1.871, 1.157, 14.27], [5.254, 6.052, 9.95], [6.826, 0.148, 10.729], [2.183, 6.984, 5.874], [3.866, 6.94, 7.914], [1.884, 2.491, 9.274], [0.114, 6.822, 10.618], [1.588, 3.584, 11.584], [9.058, 6.115, 8.583], [1.361, 10.399, 11.536], [5.565, 9.463, 7.507], [1.804, 0.98, 8.63], [0.416, 4.552, 9.302], [3.583, 2.873, 5.851], [0.832, 9.074, 6.512], [8.114, 0.379, 11.689], [8.568, 6.41, 7.073], [1.906, 10.494, 9.955], [7.041, 9.083, 8.068], [3.903, 4.361, 8.148], [10.321, 1.354, 19.814], [1.005, 6.893, 8.185], [4.42, 4.039, 6.634], [9.868, 6.897, 6.183], [7.574, 5.948, 11.608], [5.258, 1.089, 13.247], [9.535, 0.22, 5.504], [8.294, 2.97, 8.134], [8.948, 2.635, 10.626], [5.569, 0.421, 11.776], [8.001, 0.454, 6.037], [0.483, 0.132, 6.239], [3.167, 1.306, 6.06], [6.786, 10.088, 5.299], [8.024, 4.979, 6.45], [6.226, 5.233, 11.001], [6.742, 3.989, 10.106], [7.203, 0.891, 15.327], [7.524, 7.674, 7.314], [7.779, 2.079, 5.858], [0.487, 0.898, 7.686], [6.925, 9.319, 9.713], [9.597, 7.299, 12.884], [7.997, 10.326, 7.566], [5.934, 3.531, 6.84], [3.774, 6.914, 6.27], [7.691, 2.766, 9.636], [1.692, 3.89, 10.017], [2.244, 0.478, 12.811], [7.532, 3.424, 6.782], [5.361, 4.836, 12.332], [3.947, 5.738, 9.021], [5.308, 9.598, 5.91], [4.627, 8.132, 5.558], [0.841, 7.464, 6.662], [4.285, 0.281, 5.492], [5.928, 0.951, 16.413], [8.443, 1.547, 16.118], [0.079, 0.839, 11.574], [9.195, 1.594, 11.847], [4.343, 5.45, 5.806], [0.032, 6.103, 9.214], [7.974, 7.093, 12.726], [6.79, 1.418, 9.694], [5.035, 10.24, 14.226], [1.635, 6.358, 12.774], [2.79, 5.207, 10.085], [9.171, 2.438, 13.216], [1.712, 0.873, 5.427], [0.538, 7.321, 12.091], [4.355, 2.425, 13.313], [3.713, 3.064, 21.694], [6.791, 8.293, 18.046], [2.494, 4.821, 20.081], [8.914, 8.31, 23.649], [1.211, 1.437, 18.35], [10.21, 3.059, 23.277], [2.299, 8.312, 22.176], [4.962, 3.06, 23.278], [6.434, 10.06, 21.887], [4.242, 10.042, 16.178], [6.633, 1.761, 14.048], [8.963, 6.559, 21.691], [9.271, 10.048, 19.55], [8.913, 1.312, 23.649], [10.21, 6.559, 23.277], [10.212, 10.059, 23.278], [7.548, 1.31, 22.173], [3.749, 3.14, 19.606], [5.285, 9.752, 18.293], [6.704, 1.249, 18.327], [4.982, 4.654, 19.408], [8.962, 10.058, 21.691], [3.665, 8.313, 23.652], [9.305, 6.299, 15.912], [7.052, 8.355, 12.531], [3.664, 4.816, 23.653], [2.298, 4.813, 22.177], [3.789, 6.35, 19.6], [2.808, 6.209, 17.787], [0.855, 4.81, 23.699], [3.664, 1.313, 23.651], [8.914, 4.811, 23.65], [1.185, 6.562, 21.888], [10.498, 6.256, 17.751], [8.964, 3.06, 21.69], [6.107, 8.309, 23.697], [5.735, 8.205, 16.11], [6.436, 3.059, 21.888], [7.818, 4.932, 20.015], [4.962, 10.059, 23.278], [4.357, 6.621, 16.409], [0.051, 10.302, 17.778], [6.106, 1.309, 23.7], [10.307, 4.734, 19.743], [1.185, 3.06, 21.89], [1.185, 10.062, 21.889], [7.549, 4.81, 22.173], [7.815, 1.174, 20.049], [2.297, 1.311, 22.177], [9.24, 6.444, 19.507], [2.914, 8.318, 19.862], [7.548, 8.31, 22.174], [3.804, 10.196, 19.57], [7.922, 10.041, 17.994], [5.013, 1.541, 19.379], [3.713, 10.061, 21.693], [4.961, 6.559, 23.277], [6.434, 6.559, 21.886], [3.714, 6.563, 21.693], [10.428, 2.95, 17.762], [10.323, 8.278, 19.535], [0.856, 8.31, 23.701], [8.234, 4.437, 15.639], [2.72, 10.393, 17.896], [9.114, 3.135, 19.529], [7.472, 3.063, 18.265], [2.503, 3.042, 18.071], [0.856, 1.309, 23.701], [4.177, 5.655, 14.667], [6.106, 4.809, 23.699], [7.71, 8.282, 19.94], [2.505, 1.286, 20.058], [10.035, 3.026, 15.19], [5.714, 5.066, 16.566], [3.134, 8.332, 16.161], [1.229, 8.23, 17.576], [10.078, 8.196, 16.0], [0.254, 5.197, 15.301], [7.986, 6.62, 17.749], [7.764, 9.92, 15.035], [1.083, 8.848, 11.903], [9.562, 10.143, 15.906], [5.281, 7.026, 18.444], [1.222, 4.679, 18.27], [2.886, 4.502, 13.038], [6.309, 4.451, 14.523], [6.635, 4.924, 18.332], [7.612, 6.516, 14.284], [1.745, 2.806, 14.258], [6.44, 8.753, 14.267], [0.425, 0.738, 14.929], [2.943, 0.754, 15.409]]}, "structure_after_r2SCAN": {"cell_angstrom": [10.5, 10.5, 29.0], "elements": "O Si O Si O O O O O O Si O Si O O O O Si O Si O O O Si O O Si O O O O Si Si Si O O Si O Si O O O O O O O Si Si Si O Si O Si Si O Si O O O O Si O Si Si O O O O O O Si O O Hf O O Hf Hf Hf Hf O Hf O O Hf O Hf Hf Hf Hf O Hf O O O Hf O O Hf Hf O O O O O O O O O O O Hf Hf O O O O O Hf O Hf Hf O Hf Hf O O O Hf O O O O O O O Hf O O O O O O O Th O O Th O O O O O Mg O Mg Th Th Mg O O Mg O O", "tags": "01110011101001001010010001100110000011100011000111010000011110111111101121121222211212222111122112211222212212121121222121121112222112111112121111111111111111111111", "positions_angstrom": [[3.092, 1.121, 7.665], [1.94, 0.999, 14.102], [5.277, 6.048, 9.907], [6.84, 0.06, 10.634], [2.183, 6.984, 5.874], [3.866, 6.94, 7.914], [1.934, 2.427, 9.372], [0.136, 6.595, 10.62], [1.311, 3.701, 11.518], [9.058, 6.115, 8.583], [1.326, 10.302, 11.413], [5.565, 9.463, 7.507], [1.804, 0.98, 8.63], [0.484, 4.494, 9.041], [3.583, 2.873, 5.851], [0.832, 9.074, 6.512], [8.131, 0.287, 11.585], [8.568, 6.41, 7.073], [1.894, 10.39, 9.862], [7.041, 9.083, 8.068], [3.903, 4.361, 8.148], [10.372, 1.084, 19.501], [1.005, 6.893, 8.185], [4.42, 4.039, 6.634], [9.868, 6.897, 6.183], [7.628, 5.713, 11.48], [5.221, 0.92, 13.071], [9.535, 0.22, 5.504], [8.294, 2.97, 8.134], [8.887, 2.608, 10.585], [5.542, 0.274, 11.607], [8.001, 0.454, 6.037], [0.483, 0.132, 6.239], [3.167, 1.306, 6.06], [6.786, 10.088, 5.299], [8.024, 4.979, 6.45], [6.216, 5.128, 10.887], [6.623, 3.872, 9.974], [7.246, 0.645, 15.058], [7.524, 7.674, 7.314], [7.779, 2.079, 5.858], [0.487, 0.898, 7.686], [6.953, 9.219, 9.689], [9.624, 7.053, 12.878], [7.997, 10.326, 7.566], [5.934, 3.531, 6.84], [3.774, 6.914, 6.27], [7.644, 2.691, 9.578], [1.642, 3.878, 9.964], [2.29, 0.305, 12.651], [7.532, 3.424, 6.782], [5.346, 4.718, 12.196], [3.947, 5.738, 9.021], [5.308, 9.598, 5.91], [4.627, 8.132, 5.558], [0.841, 7.464, 6.662], [4.285, 0.281, 5.492], [5.97, 0.671, 16.141], [8.474, 1.292, 15.865], [0.112, 0.839, 11.465], [9.191, 1.515, 11.737], [4.343, 5.45, 5.806], [0.045, 6.034, 9.149], [8.007, 6.883, 12.569], [6.79, 1.323, 9.602], [5.008, 10.024, 13.984], [1.75, 6.424, 12.734], [2.808, 5.15, 10.103], [9.106, 2.311, 13.124], [1.712, 0.873, 5.427], [0.549, 7.221, 12.044], [4.381, 2.286, 13.17], [3.76, 2.776, 21.36], [6.847, 8.02, 17.722], [2.534, 4.531, 19.753], [8.961, 8.022, 23.315], [1.259, 1.149, 18.032], [10.258, 2.771, 22.943], [2.346, 8.023, 21.842], [5.01, 2.771, 22.945], [6.481, 9.771, 21.553], [4.268, 9.792, 15.926], [6.638, 1.532, 13.822], [9.01, 6.27, 21.357], [9.323, 9.763, 19.225], [8.961, 1.024, 23.315], [10.258, 6.27, 22.943], [10.259, 9.77, 22.944], [7.595, 1.021, 21.839], [3.795, 2.859, 19.264], [5.335, 9.473, 18.017], [6.748, 0.961, 18.036], [5.024, 4.37, 19.083], [9.01, 9.77, 21.358], [3.712, 8.024, 23.318], [9.329, 6.099, 15.517], [7.125, 8.148, 12.291], [3.711, 4.528, 23.319], [2.345, 4.524, 21.843], [3.836, 6.065, 19.278], [2.852, 5.938, 17.483], [0.902, 4.521, 23.365], [3.711, 1.024, 23.318], [8.961, 4.523, 23.316], [1.233, 6.273, 21.554], [10.545, 5.981, 17.426], [9.012, 2.772, 21.357], [6.154, 8.02, 23.363], [5.77, 7.978, 15.83], [6.483, 2.771, 21.554], [7.861, 4.657, 19.683], [5.009, 9.77, 22.944], [4.406, 6.394, 16.138], [0.101, 10.019, 17.498], [6.154, 1.021, 23.366], [10.347, 4.462, 19.439], [1.232, 2.772, 21.556], [1.232, 9.773, 21.555], [7.596, 4.521, 21.84], [7.866, 0.878, 19.735], [2.345, 1.023, 21.843], [9.282, 6.173, 19.16], [2.952, 8.03, 19.549], [7.595, 8.022, 21.84], [3.842, 9.914, 19.254], [7.974, 9.759, 17.678], [5.044, 1.262, 19.06], [3.76, 9.772, 21.359], [5.009, 6.27, 22.943], [6.482, 6.271, 21.552], [3.761, 6.274, 21.359], [10.472, 2.689, 17.473], [10.362, 7.989, 19.216], [0.903, 8.022, 23.367], [8.292, 4.234, 15.391], [2.756, 10.099, 17.601], [9.165, 2.861, 19.204], [7.509, 2.774, 17.968], [2.556, 2.756, 17.731], [0.903, 1.021, 23.367], [4.175, 5.429, 14.447], [6.154, 4.52, 23.365], [7.752, 8.001, 19.627], [2.537, 1.011, 19.733], [10.082, 2.835, 15.025], [5.735, 4.809, 16.295], [3.162, 8.081, 15.865], [1.267, 7.946, 17.254], [10.119, 7.983, 15.723], [0.302, 5.01, 14.928], [8.033, 6.376, 17.41], [7.79, 9.68, 14.728], [0.896, 8.789, 11.779], [9.594, 9.91, 15.606], [5.332, 6.773, 18.165], [1.278, 4.415, 17.985], [2.81, 4.439, 12.89], [6.325, 4.156, 14.276], [6.688, 4.635, 18.012], [7.57, 6.32, 14.098], [1.78, 2.632, 14.069], [6.422, 8.54, 13.986], [0.501, 0.545, 14.755], [3.022, 0.61, 15.232]]}, "run_times": ["melt and quench of 2 cells with the learned potential PET-MAD, 64 runs (164 atoms): 2,047 to 6,307 s each on 4 vCPUs (AMD EPYC, Intel Xeon).", "r²SCAN relaxation, 128 runs (164 atoms): 174 to 1,179 s each on 16 vCPUs (AMD EPYC, Intel Xeon).", "HSE06 single point, 4 runs (164 atoms): 700 to 747 s each on 16 vCPUs (AMD EPYC)."]}